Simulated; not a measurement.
{"formula": "Na3Y2MnSe6", "space_group": "C2/m", "property": "Bader charges", "method": {"name": "r²SCAN, with Bader's analysis of the density", "program": "our DFT code", "known_error": "In our tests on over 100 crystals, our DFT code's and VASP's mean charges of an element differed by 0.01 e in the median, and by about 0.3 e at most, in perchlorates, where our DFT code's match a calculation with all the electrons."}, "notes": ["Sites are numbered by element in the order of the structure's list, and are given only where an element's atoms differ by 0.05 e or more.", "A Bader charge is not an oxidation state: in a salt it's usually smaller, and in an alloy it also counts how the atoms share the space.", "Our own script averages the atoms' charges, and gives any maximum of the density on a bond between two like atoms of a non-metal or metalloid to those atoms.", "Electrons between the atoms, as in an electride, count as an atom's unless the density has a maximum there.", "The remaining notes are on the crystal's structure and ground state.", "Without a U, r²SCAN can turn an insulating sulfide or selenide with moments into a metal, as r²SCAN did GaV₄S₈ in our tests, though most such metals had no gap in HSE06 either.", "r²SCAN can give a metal moments that are too large, or that the real one lacks, and can choose the wrong order."], "structure": {"cell": {"a": 6.941, "b": 12.164, "c": 7.277, "beta": 108.19}, "sites": [["Na", "2a", 0, 0, 0], ["Na", "4g", 0, 0.331, 0], ["Y", "4h", 0, 0.1688, 0.5], ["Mn", "2d", 0, 0.5, 0.5], ["Se", "4i", 0.2682, 0, 0.7144], ["Se", "8j", 0.2374, 0.3412, 0.7293]], "relaxed_in": "r²SCAN", "starting_structure": "a calculated one from the Alexandria database"}, "values": {"mean_charges_e": {"Na": 0.86, "Y": 1.97, "Mn": 1.25, "Se": -1.29}, "charges_of_unlike_sites_e": {"Se1": -1.23, "Se2": -1.33}, "mean_basin_volumes_Å3": {"Na": 9.6, "Y": 15.0, "Mn": 12.0, "Se": 36.8}}, "ground_state": {"method": "r²SCAN", "program": "our DFT code", "energy_above_hull_meV_per_atom": 41, "magnetic_order": "ferromagnetic"}, "notes_on_the_results": {"notes": ["The remaining notes are on the crystal's structure and ground state.", "The ground state's Fermi level lies about 0.3 eV below a gap of about 1.3 eV, with 1 hole between them for every 12 atoms."]}, "run_times": {"this_property": ["Our DFT code, r²SCAN single point with Bader charges (12 atoms, 288 k-points, spin-polarised): 64 s on 16 vCPUs (Intel Xeon)."]}}